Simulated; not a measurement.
{"formula": "HoCuS2", "space_group": "Pnma", "property": "point defect", "of": {"defect": "S vacancy", "site": ["S", "4c", 0.2965, 0.25, 0.258]}, "method": {"name": "DD-RSH-CAM supercell at one k-point, with the atoms held where r²SCAN left them after a search in PBEsol, and corrected for its size", "program": "VASP 6.6.1, with our DFT code for the band gap and the permittivities, and pydefect 0.10.1 for the correction", "known_error": "Seven anion vacancies' levels were 0.2 eV from measured ones on average."}, "notes": ["Only the nearest neighbours are listed, so longer bonds may be left out.", "The remaining notes are on the crystal's structure and ground state.", "Ho is calculated as trivalent, with its 4f electrons held in the core, so their moment and levels are left out. Its PAW file is pslibrary's, regenerated with an added f projector that was set by agreement with VASP.", "r²SCAN puts Cu's and Ag's filled d levels too high, so such a compound's gap is typically 0.6 to 1.1 eV too narrow, and can close."], "caution": "Some of these results are doubtful; see the notes after them.", "values": {"host_band_gap_eV": 3.04, "stable_charges": [2, 0], "further_charges_may_be_stable": true, "transition_levels": [{"charges": "+2/0", "above_valence_band_eV": 1.63, "below_conduction_band_eV": 1.4}]}, "structure": {"cell": {"a": 13.345, "b": 3.925, "c": 6.225}, "sites": [["Ho", "4c", 0.1342, 0.25, 0.0009], ["Cu", "4c", 0.4562, 0.25, 0.1225], ["S", "4c", 0.2965, 0.25, 0.258], ["S", "4c", 0.4606, 0.25, 0.7452]], "relaxed_in": "r²SCAN", "starting_structure": "a measured one from the Crystallography Open Database"}, "ground_state": {"method": "r²SCAN", "program": "our DFT code", "energy_above_hull_meV_per_atom": 0, "magnetic_order_without_4f_moments": "none"}, "notes_on_the_results": {"notes": ["Charges from +2 to −2 were calculated, in a supercell of 64 atoms whose images lie 10.0 Å apart. There, at one mean-value k-point, away from Γ, VASP relaxed 14 defect structures with PBEsol, and then, with r²SCAN, the best at each charge that the defect held. A relaxation stops, often at its first step in the second functional, once it is predicted to gain under 4 meV more in the first or 8 meV in the second, and that gain is counted. One that runs out of steps may have up to 50 meV left. The size correction (after Kumagai and Oba) uses a static permittivity of 13.4 to 16.3 by axis. Of two sites it is on the one that is lowest at a charge of +2, by 0.27 eV in PBEsol. Its other charges were started only there, and on another site its levels may differ.", "VASP then ran DD-RSH-CAM on five of the defect's structures and on the perfect cell, with the atoms held. Those are the states that were stable in r²SCAN or might become so, and the hybrid hasn't tested any other charge. The valence-band top is the perfect cell's highest level, moved by r²SCAN's step from its k-point to the true top, and the gap of 3.0 eV is DD-RSH-CAM's by our DFT code. The 4f electrons of Ho are held in the core, so any band edge, level or trapping that they would bring is left out. DD-RSH-CAM's share of exact exchange falls from 100% at short range to 14% at long range, which is the inverse of the crystal's electronic permittivity, and is half way between at 0.4 Å. In our tests DD-RSH-CAM gives Cu₂O its measured gap, but makes those of CuCl, CuBr and CuI 0.5 to 0.8 eV too wide.", "As the Fermi level rises through the gap, the defect's charge seems to go from +2 to 0. (+2/0) lies 1.63 eV above the valence-band top and 1.40 eV below the conduction-band bottom. It takes more than one electron at once, but there the charge +1 lies 0.03 eV higher, so near that a negative U isn't shown. No negative state was found to be stable in the gap (though the crossing (0/−1) lies only 0.07 eV inside the conduction band).", "Counting from the valence-band top, the study from r²SCAN's energies, in HSE06's gap of 2.6 eV, has (+2/0) at 1.26 eV. That puts (+2/0) 1.37 eV below HSE06's conduction-band bottom.", "At a charge of +2, its nearest Cu (at first 2.29 Å away) moves about 0.65 Å outwards, and its 3 nearest Ho (at first 2.64 to 2.69 Å away) move about 0.3 Å outwards. At a charge of 0, one Cu atom nearby moves 1.2 Å towards the site, and then has 1 S at 2.57 Å and 3 Ho at 2.94 to 3.05 Å.", "The study in r²SCAN has these doubts, which the hybrid hasn't tested. A separate search, for the crystal's doping limits, found this defect lower, with a formation energy at the valence-band top of 5.15 eV at a charge of −1, 7.50 eV at −2 and 10.53 eV at −3, though perhaps on another site. So a stable charge or a level may be missing or wrong here."]}, "run_times": {"this_property": ["Our DFT code, r²SCAN DFPT permittivity and Born charges with their ground state (16 atoms, 48 k-points, 384-point k-mesh for the field's response in a reduced basis): 3.8 min on 16 vCPUs (AMD EPYC).", "Our DFT code, RPA@r²SCAN dielectric matrix at one q-point with its ground state (16 atoms, 4 k-points, 1,360 empty bands, 150 eV screening cutoff): 52 s on 16 vCPUs (AMD EPYC).", "Our DFT code, DD-RSH-CAM single point (16 atoms, 30 k-points): 90 s on 16 vCPUs (AMD EPYC).", "Our DFT code, DD-RSH-CAM's screened stand-in single point with band energies (16 atoms, 30 k-points, bands at 4 k-points): 2.4 min on 16 vCPUs (AMD EPYC).", "Our DFT code, r²SCAN single point (16 atoms, 30 k-points): 13 s on 4 vCPUs (AMD EPYC).", "Our DFT code, HSE06 single point with band energies (16 atoms, 30 k-points, bands at 4 k-points): 3.0 min on 16 vCPUs (AMD EPYC).", "Our DFT code, r²SCAN single point with band energies (16 atoms, 64 k-points, bands at 4 k-points): 20 s on 4 vCPUs (AMD EPYC).", "Our DFT code, r²SCAN DFPT Γ-point phonons, permittivity and Born charges with their ground state (16 atoms, 48 k-points, 384-point k-mesh for the field's response in a reduced basis): 8.2 min on 16 vCPUs (AMD EPYC).", "pydefect, finite-size charge corrections, 21 runs: 2 to 3 s each on 4 vCPUs, summing to 47 s.", "Its runs, timed or not, include those on the perfect crystal, and the semilocal search for the defect's structures."]}}